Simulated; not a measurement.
{"formula": "C16H13BN2", "space_group": "P2_1", "property": "orbital make-up of the electronic states", "method": {"name": "r²SCAN+rVV10, with Löwdin's projections of the states", "program": "our DFT code", "known_error": "In our tests on 61 crystals, our DFT code and VASP agreed within 0.05 eV on a centre and 1 point on a share nine times in ten, but another choice of orbitals often changes a share by 10 to 60% of itself, and typically moves a centre by 0.1 eV, or by 0.3 for an early metal's d and 0.7 for a metal's p."}, "notes": ["Our DFT code projects the states on free atoms' orbitals, made orthogonal by Löwdin's method, and our own script averages over energy, so counts and shares are approximate.", "A shell's centre is the mean energy of the middle 80% of its filled states, over all its element's atoms, and its marks are the means around their 10% and 90% points. Its count includes its share of the bonds, so a formally empty shell has one too.", "Energies are from the valence-band top, and states are counted down to −12 eV. A shell may have gaps between its marks, so its centre is a mean and needn't be a level. Weight in a distant band can pull a mark far out, and the centre too.", "The shares of the highest filled and the lowest empty state are means over any states that are degenerate with them. Those within 0.3 eV can differ, since a flatter band nearby can outweigh that state.", "The rest of the states lies in shells that aren't named, such as most elements' outer s, or in no orbital, as between the atoms.", "The remaining notes are on the crystal's structure and ground state.", "In a crystal of molecules, the gap in r²SCAN+rVV10 was typically 35 to 45% narrower than by G₀W₀ in our tests."], "caution": "Some of these results are doubtful; see the notes after them.", "values": {"filled_shells": {"C 2p": {"electrons_per_atom": 2.8, "centre_eV": -5.6, "lower_mark_eV": -10.3, "upper_mark_eV": -2.0}, "H 1s": {"electrons_per_atom": 0.7, "centre_eV": -6.91, "lower_mark_eV": -10.7, "upper_mark_eV": -4.0}, "B 2p": {"electrons_per_atom": 1.6, "centre_eV": -5.78, "lower_mark_eV": -9.7, "upper_mark_eV": -2.7}, "N 2p": {"electrons_per_atom": 3.9, "centre_eV": -6.62, "lower_mark_eV": -10.6, "upper_mark_eV": -2.0}}, "shares_within_0.3_eV_of_the_valence_band_top_percent": {"C 2p": 77, "N 2p": 21, "the rest": 1}, "shares_within_0.3_eV_of_the_conduction_band_bottom_percent": {"C 2p": 76, "B 2p": 13, "N 2p": 5, "H 1s": 1, "the rest": 6}, "shares_of_the_highest_filled_state_percent": {"C 2p": 79, "N 2p": 20, "the rest": 1}, "shares_of_the_lowest_empty_state_percent": {"C 2p": 76, "B 2p": 14, "N 2p": 5, "the rest": 5}}, "structure": {"cell": {"a": 10.722, "b": 5.34, "c": 11.352, "beta": 115.92}, "sites": [["C", "2a", 0.0048, -0.0104, 0.2626], ["C", "2a", 0.0544, 0.3996, 0.4267], ["C", "2a", 0.0734, 0.8739, 0.6814], ["C", "2a", 0.0984, 0.6684, 0.7642], ["C", "2a", 0.1324, 0.0174, 0.3704], ["C", "2a", 0.1605, 0.2233, 0.4548], ["C", "2a", 0.1822, 0.7147, 0.1019], ["C", "2a", 0.2055, 0.525, 0.191], ["C", "2a", 0.274, 0.0697, 0.0222], ["C", "2a", 0.2917, 0.8752, 0.1127], ["C", "2a", 0.3373, 0.4858, 0.2941], ["C", "2a", 0.3835, 0.2204, 0.0362], ["C", "2a", 0.4258, 0.8387, 0.2184], ["C", "2a", 0.4468, 0.6394, 0.3082], ["C", "2a", 0.4632, 0.5, 0.7684], ["C", "2a", 0.485, 0.6885, 0.8591], ["H", "2a", 0.0127, 0.3302, 0.8014], ["H", "2a", 0.0707, 0.5629, 0.4886], ["H", "2a", 0.0801, 0.743, 0.0218], ["H", "2a", 0.1219, 0.4004, 0.1822], ["H", "2a", 0.1524, 1.0165, 0.702], ["H", "2a", 0.1964, 0.6499, 0.8506], ["H", "2a", 0.172, 0.0987, 0.9425], ["H", "2a", 0.2106, 0.8748, 0.3866], ["H", "2a", 0.2591, 0.5788, 0.6585], ["H", "2a", 0.3553, 0.3303, 0.3608], ["H", "2a", 0.3695, 0.3697, 0.9669], ["H", "2a", 0.4011, 0.814, 0.8485], ["H", "2a", 0.411, 0.9544, 0.5337], ["B", "2a", 0.3062, 0.2615, 0.5717], ["N", "2a", 0.3348, 0.4612, 0.6629], ["N", "2a", 0.4207, 0.1028, 0.5923]], "relaxed_in": "r²SCAN+rVV10", "starting_structure": "a measured one from the Crystallography Open Database"}, "ground_state": {"method": "r²SCAN+rVV10", "program": "our DFT code", "energy_above_hull_meV_per_atom": 155, "magnetic_order": "none"}, "notes_on_the_results": {"notes": ["What a shell has below the lowest energy that is counted, as in the 2s bands of N, O and F, is left out, so its count can be short. That limit may run through a band here, so the marks and centres of C 2p, H 1s and N 2p may depend on it.", "The remaining notes are on the crystal's structure and ground state.", "Its volume ends 6% smaller than in the measured structure from which it began. The calculation leaves out thermal and zero-point expansion."]}, "run_times": {"this_property": ["Our DFT code, r²SCAN+rVV10 single point with density of states (64 atoms, 45 k-points, 396-point k-mesh for the density of states): 4.0 min on 16 vCPUs (AMD EPYC)."]}}